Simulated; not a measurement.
{"formula": "Cs2Ni3PdF12", "space_group": "R-3m", "property": "a calculation that gave no result", "of": {"calculation": "magnetocrystalline anisotropy", "settings": {"functional": "r2SCAN", "self-consistent": false}}, "method": {"name": "magnetocrystalline anisotropy, for the crystal as relaxed in r²SCAN+U (U = 2.4 eV on Ni)", "program": "dft"}, "notes": ["The remaining notes are on the crystal's structure and ground state.", "In our tests on five chlorides and bromides, the gap in r²SCAN with a U was up to 1.5 eV too narrow. We have tested no fluoride, whose gap may be several eV too narrow.", "r²SCAN+U can choose the wrong magnetic order, or give one to a crystal that really has none."], "caution": "The crystal's structure or ground state is in some doubt; see the notes after the results.", "structure": {"cell": {"a": 7.281, "c": 18.194}, "sites": [["Cs", "6c", 0, 0, 0.3866], ["Ni", "9d", 0.5, 0, 0.5], ["Pd", "3a", 0, 0, 0], ["F", "18h", 0.1286, 0.8714, 0.9428], ["F", "18h", 0.1306, 0.8694, 0.1907]], "relaxed_in": "r²SCAN+U (U = 2.4 eV on Ni)", "starting_structure": "a calculated one from the Alexandria database"}, "ground_state": {"method": "r²SCAN+U", "program": "dft", "energy_above_hull_meV_per_atom": 38, "magnetic_order": "ferrimagnetic", "kind_of_order_is_decided_in_this_method": false}, "notes_on_the_results": {"notes": ["The anisotropy is not settled, since the spins' response to spin–orbit coupling comes out unstable. An unstable response may be the method's fault, or the calculated collinear order may be no minimum.", "The remaining notes are on the crystal's structure and ground state.", "The magnetic order is undecided, since the lowest states are too close to rank with confidence.", "A non-collinear magnetic order, of which none was calculated, is likely to be lower."]}, "run_times": {"this_calculation": ["r²SCAN single point with force-theorem magnetic anisotropy, stopped by an error, 3 runs (18 atoms, 4×4×4 k-mesh, spin-polarised): 50 s to 1.7 min each on 16 vCPUs, summing to 3.7 min."]}}